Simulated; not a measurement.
{"formula": "Y2Au3Sn2", "space_group": "R-3m", "property": "electric field gradients and quadrupole couplings", "method": {"name": "r²SCAN", "program": "dft", "known_error": "These runs use's own PAW data, which differ from the ground state's."}, "notes": ["The gradients are for atoms at rest. Vzz is the tensor's principal value of largest size. A coupling is the size of eQVzz/h, for the isotope's tabulated quadrupole moment Q (Stone, IAEA, INDC(NDS)-0833, 2021). A site's number counts its element's sites in the structure's order.", "Spin–orbit coupling is left out, which can move the gradients at and beside Au and Sn. In our tests it moved some heavy elements' by next to nothing, and Bi's in Bi₂Se₃ by over half."], "caution": "Some of these results are doubtful; see the notes after them.", "structure": {"cell": {"a": 4.793, "c": 47.289}, "sites": [["Y", "3a", 0, 0, 0], ["Y", "3b", 0, 0, 0.5], ["Y", "6c", 0, 0, 0.0795], ["Au", "6c", 0, 0, 0.1442], ["Au", "6c", 0, 0, 0.3007], ["Au", "6c", 0, 0, 0.4331], ["Sn", "6c", 0, 0, 0.2106], ["Sn", "6c", 0, 0, 0.3724]], "relaxed_in": "r²SCAN", "starting_structure": "a calculated one, made by putting other elements into a structure from the Materials Project or the Crystallography Open Database and relaxing it with the learned potential PET-OMat"}, "values": {"sites": {"Y1": {"Vzz_1e21_V_per_m2": -1.0, "asymmetry": 0.0}, "Y2": {"Vzz_1e21_V_per_m2": 2.94, "asymmetry": 0.0}, "Y3": {"Vzz_1e21_V_per_m2": null}, "Au1": {"Vzz_1e21_V_per_m2": 0.76, "asymmetry": 0.0, "Vzz_axis": "along c (along its bonds to Sn and Y)", "isotope": "197Au", "quadrupole_coupling_size_MHz": 10.0, "highest_NQR_line_MHz": 5.01}, "Au2": {"Vzz_1e21_V_per_m2": 24.8, "asymmetry": 0.0, "Vzz_axis": "along c", "isotope": "197Au", "quadrupole_coupling_size_MHz": 328, "highest_NQR_line_MHz": 164}, "Au3": {"Vzz_1e21_V_per_m2": -5.64, "asymmetry": 0.0, "Vzz_axis": "along c (along its bonds to Sn and Y)", "isotope": "197Au", "quadrupole_coupling_size_MHz": 74.6, "highest_NQR_line_MHz": 37.3}, "Sn1": {"Vzz_1e21_V_per_m2": -2.44, "asymmetry": 0.0}, "Sn2": {"Vzz_1e21_V_per_m2": 8.85, "asymmetry": 0.0}}}, "ground_state": {"method": "r²SCAN", "program": "dft", "energy_above_hull_meV_per_atom": 65, "magnetic_order": "none"}, "notes_on_the_results": {"notes": ["In 10²¹ V/m², Vzz comes out as +0.15 (asymmetry 0.00) at Y3. That isn't given as a value, since it changes much with the k-points.", "By Löwdin's projections in the DFT code, Au1's d orbitals hold 9.64 electrons, and dxy + dx²−y² − (dxz + dyz)/2 − dz² is −0.01, with z along the axis of Vzz; Au2's d orbitals hold 9.64 electrons, and dxy + dx²−y² − (dxz + dyz)/2 − dz² is −0.08, with z along the axis of Vzz; Au3's d orbitals hold 9.61 electrons, and dxy + dx²−y² − (dxz + dyz)/2 − dz² is 0.00, with z along the axis of Vzz. These counts move charge from anions to cations, so they compare only between sites with like neighbours, and to about 0.03 electron. A positive imbalance makes Vzz more positive, but uneven p orbitals, which aren't counted, often outweigh it.", "The gradient at Au1, Au2 and Au3 is less sure than the known error says. Those of linear gold(I) were 11 to 38% too small, and those of square-planar gold(III) up to 1.9 mm/s off, most of all where the measured one is near zero.", "At Y1, Y2, Sn1 and Sn2, a coarser mesh of k-points may change the gradient by up to a quarter, or by 0.04 × 10²¹ V/m² where it is small."]}, "run_times": {"this_property": ["r²SCAN single point with electric field gradients (14 atoms, 675 k-points): 1.9 min on 4 vCPUs (Intel Xeon).", "r²SCAN single point with electric field gradients on a coarser k-mesh as a check (14 atoms, 392 k-points): 83 s on 4 vCPUs (Intel Xeon).", "r²SCAN single point (14 atoms, 392 k-points): 25 s on 16 vCPUs (Intel Xeon).", "Together these used 20 vCPU-minutes."]}}